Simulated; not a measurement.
{"formula": "Sr2YTaO6", "space_group": "P2_1/c", "property": "point defect", "of": {"defect": "Sr on Y's site"}, "method": {"name": "r²SCAN supercell at one k-point, searched from several starting structures in PBEsol, corrected for its size, and set against HSE06's band edges", "program": "VASP 6.6.1, with our DFT code for the band edges and the permittivity, and pydefect 0.10.1 for the correction", "known_error": "This sort of defect wasn't checked systematically, but donors' levels deeper than 0.1 eV were 0.4 eV from measured ones on average, and anion vacancies' 0.6 eV, and localised holes were up to 0.8 eV too deep; formation energies were 0.5 eV off for Schottky and Frenkel pairs, nearly all in halides, and a like calculation of neutral oxygen vacancies was 0.8 eV off."}, "notes": ["Charges from +3 to −1 were calculated, in a supercell of 80 atoms whose images lie 11.6 Å apart. There, at one mean-value k-point, away from Γ, VASP relaxed 15 defect structures with PBEsol, and then, with r²SCAN, the best at each charge that the defect held. A relaxation stops, often at its first step in the second functional, once it is predicted to gain under 4 meV more in the first or 8 meV in the second, and that gain is counted. One that runs out of steps may have up to 50 meV left. The size correction (after Kumagai and Oba) uses a static permittivity of 24 to 29 by axis.", "This Sr has no valence electron left to give once the defect's charge is −1, so at +1 the further holes are on the host's atoms. Only the nearest neighbours are listed, so longer bonds may be left out. In such a compound of Ta, HSE06's gap may be too wide as well as too narrow, and the levels' depths err with it. The edges' error also passes into the formation energies of charged states, and of those with a shallow or localised carrier.", "The remaining notes are on the crystal's structure and ground state.", "In a wide-gap oxide of Ti, V, Nb, Ta, Mo or W, the gap in r²SCAN is typically 0 to 15% below the measured edge of absorption, by our tests."], "caution": "Some of these results are doubtful; see the notes after them.", "values": {"host_band_gap_eV": 5.47, "stable_charges": [1, 0, -1], "transition_levels": [{"charges": "+1/0", "above_valence_band_eV": null, "below_conduction_band_eV": null}, {"charges": "0/-1", "above_valence_band_eV": 1.06, "below_conduction_band_eV": 4.41, "kind": "hole localised at the defect"}], "formation_energy_with_fermi_level_at_valence_band_top_eV": {"+1": 1.4, "0": 1.61, "-1": 2.68}, "formation_energy_with_fermi_level_in_mid_gap_eV": -0.06, "growth_for_these_energies": {"favours_the_defect": "most", "chemical_potentials_from_elements_at_0_K_eV": {"Sr": -4.85, "Y": -8.42}, "in_equilibrium_with": ["O₂ gas at 1000 K and 1 bar", "solid Sr₆Ta₂O₁₁ (structure by analogy)"]}, "opposite_growth": {"chemical_potentials_from_elements_at_0_K_eV": {"Sr": -1.86, "Y": -2.58}, "in_equilibrium_with": ["elemental Ta", "solid Y₂O₃ from the Materials Project", "solid Y₃TaO₇ from the Materials Project"], "adds_to_formation_energy_eV": 2.85}, "unpaired_electrons": {"+1": 0, "0": 1, "-1": 0}, "capture_of_a_carrier": {"charge_before": 0, "captures": "electron", "zero_phonon_line_eV": 4.41, "relaxation_energy_eV": 1.52, "mean_phonon_energy_meV": 53, "huang_rhys_factor": 28.7, "classical_barrier_to_nonradiative_capture_eV": 1.36, "emission_peak_if_radiative_eV": 2.88, "emission_width_at_300_K_eV": 0.76}}, "structure": {"cell": {"a": 5.808, "b": 5.883, "c": 10.069, "beta": 125.03}, "sites": [["Sr", "4e", 0.258, 0.0362, 0.7497], ["Y", "2a", 0, 0, 0], ["Ta", "2d", 0.5, 0, 0.5], ["O", "4e", 0.1848, 0.0237, 0.2655], ["O", "4e", 0.2678, 0.6973, 0.041], ["O", "4e", 0.3502, 0.226, 0.0447]], "relaxed_in": "r²SCAN", "starting_structure": "a measured one from the Crystallography Open Database"}, "ground_state": {"method": "r²SCAN", "program": "our DFT code", "energy_above_hull_meV_per_atom": 0, "magnetic_order": "none"}, "notes_on_the_results": {"notes": ["Aligned by the mean electrostatic potential, HSE06's valence-band top lies 0.76 eV below r²SCAN's, and its conduction-band bottom 0.29 eV above r²SCAN's, whose gap is 4.42 eV with the supercell's settings. These values leave out spin–orbit coupling, which narrows the ground state's gap by 0.05 eV. Unless it is said below, a deep level stays put while those edges move, so its depth changes by that edge's shift.", "The level (+1/0) isn't settled, since if the localised hole comes out too deep, it comes out too near the valence band. The crossing (+1/−1) doesn't depend on that, and lies 0.64 eV above the valence-band top. At the level (0/−1) the hole is localised on a pair of O that were 2.75 Å apart. Its energy is taken from the orbital that it empties, in the distorted cell with that orbital filled, since r²SCAN would spread it out, and moves with the valence-band top from r²SCAN to HSE06.", "At a charge of −1, it has 6 O at 2.38 Å, where Y had 6 O at 2.24 Å. At a charge of +1, it has 6 O at 2.31 to 2.39 Å, where Y had 6 O at 2.24 Å, and one O atom has moved 1.3 Å off its site, and two O have formed a bond of 1.52 Å. At a charge of 0 the defect has the localised hole. It is shared by two O, which close from 2.75 to 2.31 Å and hold 46% and 42% of its orbital.", "At a charge of 0 the defect can capture an electron from the conduction-band bottom, which frees 4.41 eV. The atoms then move, by 4.2 amu^½ Å in mass-weighted distance, and give 1.52 eV to phonons, so the emission peaks at 2.88 eV. Of that relaxation, 0.37 eV is the correction for the cell's size, mostly for the ions' polarisation beyond it. The motion and its forces are only those within the cell. By the forces that set off that motion, the phonons' mean energy is 53 meV, and so the Huang–Rhys factor is 29. That makes the band 0.67 eV wide at half its height in the cold, and 0.76 eV at 300 K. The two states' parabolas cross 1.4 eV up, which is the classical barrier to capture without light. Any error in HSE06's gap passes into these energies. Stiff modes rule the phonons' mean energy, so the Huang–Rhys factor is a lower bound. The electron is taken from its band's edge, though by this method it first traps itself in this crystal, by 0.22 eV, which would lower the zero-phonon line by as much. In our tests in GaN, this method's emission peaks were 0.15 to 0.9 eV too low.", "These further numbers aren't settled. A state at a charge of +2 isn't counted, since this method can't put a further, loosely held hole on the same footing as the trapped first one. If it is counted, then by r²SCAN's own states, at +2, +1 and −1, without the trapped one, (+2/+1) lies 0.07 eV above the valence-band top. A carrier in a wide orbital is counted from its band edge there, and moves with it from r²SCAN to HSE06. The energy of so spread a hole depends on the cell. At its one k-point, the perfect crystal's highest filled level lies 0.02 eV below the valence-band top.", "By this method a hole also traps itself in the perfect crystal, by 0.72 eV, so no more than the rest of its depth binds it to the defect.", "These numbers aren't settled, and are only for information. Counted from the valence-band top, the runs put the level (+1/0) at 0.22 eV.", "O₂ is taken as no richer than at 1000 K and 1 bar, and all else is at 0 K. With the Fermi level less than 2.79 eV below the conduction-band bottom its energy is below zero, so it would form until it had pushed the Fermi level back."]}, "run_times": {"this_property": ["Our DFT code, r²SCAN single point (20 atoms, 36 k-points): 21 s on 4 vCPUs (Intel Xeon).", "Our DFT code, HSE06 single point with band energies (20 atoms, 24 k-points, bands at 4 k-points): 85 s on 16 vCPUs (AMD EPYC).", "Our DFT code, r²SCAN single point with band energies (20 atoms, 64 k-points, bands at 4 k-points): 37 s on 4 vCPUs (Intel Xeon).", "Our DFT code, r²SCAN DFPT Γ-point phonons, permittivity and Born charges with their ground state (20 atoms, 36 k-points, further k-points of its own for the field's response): 33 s on 16 vCPUs (AMD EPYC).", "pydefect, finite-size charge corrections, 18 runs: 2 to 4 s each on 4 vCPUs (AMD EPYC), summing to 39 s.", "Its runs, timed or not, include those on the perfect crystal, and any on an element, but not those behind its hull of competing phases."]}}